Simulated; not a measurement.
{"formula": "HgP2", "space_group": "R3m", "property": "quasiparticle band gap", "method": {"name": "G₀W₀ from r²SCAN, without phonons or spin–orbit coupling, but for the values that name the coupling", "program": "dft", "known_error": "In our tests on 16 semiconductors with heavy atoms, none an oxide, G₀W₀ from r²SCAN missed the measured band gap by 0.2 eV on average without spin–orbit coupling, and by 0.13 with it."}, "notes": ["For the gap with spin–orbit coupling, each band edge is moved as the coupling moves it in r²SCAN.", "The DFT code gives the quasiparticle levels, and our own scripts extrapolate them in plane waves and k-points and interpolate them onto a denser mesh of k-points.", "Coordinates of k are in the reciprocal axes of the conventional cell."], "caution": "Some of these results are doubtful; see the notes after them.", "structure": {"cell": {"a": 3.263, "c": 22.164}, "sites": [["Hg", "3a", 0, 0, 0], ["P", "3a", 0, 0, 0.1975], ["P", "3a", 0, 0, 0.4753]], "relaxed_in": "r²SCAN+rVV10", "starting_structure": "a calculated one from the Alexandria database"}, "values": {"band_gap_eV": 1.1, "gap_type": "indirect", "valence_top_at": "near k = (0.32, 0.32, 0.99)", "conduction_bottom_at": "zone-boundary point k = (0, 0.5, 1)", "least_direct_gap_eV": 1.38, "least_direct_gap_at": "zone-boundary point k = (0, 0.5, 1)", "numerical_error_eV": 0.06, "quasiparticle_weight_at_valence_top": 0.77, "quasiparticle_weight_at_conduction_bottom": 0.78, "gap_between_the_same_states_in_r²SCAN_eV": 0.76, "gap_between_the_same_states_with_bare_exchange_eV": 4.1, "band_gap_with_spin_orbit_eV": 1.03, "least_direct_gap_with_spin_orbit_eV": 1.31}, "ground_state": {"method": "r²SCAN+rVV10", "program": "dft", "energy_above_hull_meV_per_atom": 41, "band_gap_eV": 0.71, "band_gap_with_spin_orbit_eV": 0.65, "magnetic_order": "none"}, "notes_on_the_results": {"notes": ["G₀W₀ starts from r²SCAN without rVV10, whose gap on this structure is 0.72 eV.", "In r²SCAN+rVV10 the conduction-band bottom is at a point near k = (0.35, 0, 1.24), where G₀W₀'s band is too near its own bottom to tell which is lower.", "On 400 k-points, with the screening and the empty bands cut off at 100 eV, G₀W₀'s gap is an unconverged 0.97 eV. Extrapolating the mesh, from 256 and 400 points, changes that by +0.02 eV. Extrapolating the basis, by runs with harder PAW files and cutoffs of up to 400 eV on a coarser mesh, and by a remainder that is fitted to higher cutoffs in small cells, changes it by +0.11 eV. An edge lies between the mesh's points, where the correction is interpolated. The numerical error is about ±0.06 eV, mostly from the basis.", "The remaining notes are on the crystal's structure and ground state.", "Another structure of this formula, one built by analogy with a form of CdP₂, in space group Pna2_1, lies 37 meV per atom below the crystal."]}, "run_times": {"this_property": ["G₀W₀@r²SCAN quasiparticle energies with their ground state, 5 runs (3 atoms): from 5 s (16 k-points, 170 bands, 100 eV screening cutoff) to 41 s (256 k-points, 170 bands, 100 eV screening cutoff) on 4 vCPUs (Intel Xeon), summing to 1.8 min.", "G₀W₀@r²SCAN quasiparticle energies with their ground state (3 atoms, 400 k-points, 170 bands, 100 eV screening cutoff): 13 s on 16 vCPUs (AMD EPYC).", "r²SCAN+rVV10 single point with band energies, 2 runs (3 atoms, 432 k-points): 9 s (bands at 61 k-points) and 9 s (bands at 3 k-points) on 4 vCPUs (Intel Xeon).", "r²SCAN single point, 2 runs (3 atoms): 5 s (144 k-points) and 8 s (722 k-points) on 4 vCPUs (AMD EPYC).", "r²SCAN single point with band energies, 2 runs (3 atoms, 432 k-points): 6 s (bands at 63 k-points) and 11 s (bands at 210 k-points) on 4 vCPUs (AMD EPYC).", "r²SCAN+SOC single point with band energies (3 atoms, 256 k-points, with a search for the band edges over many further k-points): 12 s on 4 vCPUs (Intel Xeon).", "r²SCAN single point with band energies (3 atoms, 432 k-points, bands at 2 k-points): 8 s on 4 vCPUs (Intel Xeon).", "Together these used 15 vCPU-minutes."]}}